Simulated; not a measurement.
{"formula": "Mn2Nb3VO12", "space_group": "Pc", "property": "refractive index and optical absorption", "method": {"name": "r²SCAN+U by independent particles, moved to HSE06's gap, without excitons, local fields, phonons or spin–orbit coupling", "program": "dft", "known_error": "We have no test on magnets, and in our tests on 54 other crystals with direct gaps over 1.2 eV, it missed the refractive index measured below the gap by 3% on average."}, "notes": ["In a magnet one shift for all transitions is crude, and those within an ion's own shell, which colour many such crystals, are missing.", "The onsets share the error of HSE06's gap. In our tests on 44 magnetic insulators of 3d metals, HSE06 missed the measured gap, mostly an edge of absorption, by 0.7 eV on average, and was usually too wide.", "Coordinates of k are in the reciprocal axes of the conventional cell.", "The remaining notes are on the crystal's structure and ground state.", "In our tests on oxides of divalent Mn or Ni, the gap in r²SCAN with a U was mostly too narrow, by up to 1.8 eV.", "r²SCAN+U can choose the wrong magnetic order, or give one to a crystal that really has none."], "caution": "The crystal's structure or ground state is in some doubt; see the notes after the results.", "structure": {"cell": {"a": 5.011, "b": 14.291, "c": 5.754, "beta": 90.25}, "sites": [["Mn", "2a", 0, 0.2442, 0], ["Mn", "2a", 0.4949, 0.2437, 0.6364], ["Nb", "2a", 0.0051, 0.4104, 0.5025], ["Nb", "2a", 0.4891, 0.0834, 0.1425], ["Nb", "2a", 0.5058, 0.41, 0.1309], ["V", "2a", 0.9855, 0.0877, 0.5018], ["O", "2a", 0.1466, -0.0003, 0.1713], ["O", "2a", 0.1542, 0.3284, 0.703], ["O", "2a", 0.1849, 0.3464, 0.2186], ["O", "2a", 0.2844, 0.1472, 0.4174], ["O", "2a", 0.3314, 0.4948, 0.442], ["O", "2a", 0.3498, 0.1663, 0.9356], ["O", "2a", 0.6563, 0.3283, 0.9308], ["O", "2a", 0.6608, 0.0093, 0.4513], ["O", "2a", 0.6838, 0.3458, 0.4175], ["O", "2a", 0.8067, 0.1495, 0.2257], ["O", "2a", 0.8315, 0.4943, 0.1925], ["O", "2a", 0.851, 0.1611, 0.6928]], "relaxed_in": "r²SCAN+U (U = 1.7 eV on Mn and 1 eV on V)", "starting_structure": "a calculated one from the Open Quantum Materials Database"}, "values": {"refractive_index_at_long_wavelengths": 2.37, "electronic_permittivity": 5.63, "refractive_index_at_589_nm": 2.56, "refractive_index_at_589_nm_by_polarisation": {"at 12° from c": 2.46, "at 12° from a": 2.57, "along b": 2.65}, "birefringence_at_long_wavelengths": 0.144, "birefringence_at_589_nm": 0.184, "abbe_number": null, "onset_of_direct_absorption_at_1_per_μm_eV": 2.41, "onset_above_band_gap_eV": 0.04, "onset_of_direct_absorption_at_10_per_μm_eV": 2.88, "direct_absorption_at_589_nm_per_μm": 0, "efficiency_of_an_ideal_solar_cell_0.5_μm_thick_by_direct_absorption_percent": 14.1}, "ground_state": {"method": "r²SCAN+U", "program": "dft", "energy_above_hull_meV_per_atom": 8, "magnetic_order": "ferromagnetic", "kind_of_order_is_decided_in_this_method": false}, "notes_on_the_results": {"notes": ["Every transition is moved up by 0.88 eV, which makes the least direct gap 2.39 eV, as in HSE06. The band gap in HSE06 is 2.37 eV, and without phonons nothing is absorbed between the two.", "The transition across r²SCAN+U's least direct gap, at a point near k = (0.33, 0, −0.38), is weak: its Kane energy 2|p|²/m is 0.06 eV, as a mean over polarisations. The first transition at that point whose mean Kane energy is 1 eV or more lies 2.78 eV higher.", "Some polarisation reaches 1 per μm at 2.39 eV, and at 2.50 eV all of them do, a spread of 0.10 eV. The first polarisation lies at 8° from c and the last at 3° from a, 78° apart.", "Up to 9 eV, the mean ε₂, smoothed by 0.1 eV, has peaks of 2.4 at 3.1 eV and 6.5 at 6.6 eV.", "The mean index rises by 0.2067 from 656 to 486 nm, for an Abbe number of 7.6, which doesn't count, since the crystal absorbs at or near those wavelengths.", "Sunlight (AM1.5G) offers 7.9 mA/cm² above the band gap of 2.37 eV, of which a film 500 nm thick on a mirror, with no reflection at its front, absorbs 7.4. With only the radiative loss of a perfect absorber with that gap, a film's efficiency would be 14.1%.", "The remaining notes are on the crystal's structure and ground state.", "The magnetic order is undecided, since the lowest states are too close to rank with confidence.", "The gap depends on the order: in r²SCAN+U and on the same k-points, another state, with opposed spins and no net moment, has a gap that is 0.20 eV wider."]}, "run_times": {"this_property": ["HSE06 single point with band energies (36 atoms, 16 k-points, bands at 8 k-points, spin-polarised): 2.1 min on 16 vCPUs (AMD EPYC).", "r²SCAN+U single point with independent-particle optics (36 atoms, 96 k-points, 48-point k-mesh for the optics, 319 bands, k·p interpolation between the k-points, spin-polarised): 3.2 min on 16 vCPUs (AMD EPYC).", "r²SCAN+U single point with independent-particle optics (36 atoms, 96 k-points, 1 k-point for the optics, 109 empty bands, spin-polarised): 4.3 min on 16 vCPUs (Intel Xeon).", "Together these used 2.6 vCPU-hours."]}}